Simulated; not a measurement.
{"formula": "MgGa2O4", "space_group": "P4_122", "property": "surface energy and band edges", "of": {"face": "(1 1 0)", "termination": "half a plane of Ga, with MgGaO4 at 1.06 Å and Ga at 2.10 Å beneath it as cut"}, "method": {"name": "r²SCAN on a slab, with HSE06 for the band edges that are marked so", "program": "dft", "known_error": "In our tests on ten faces, ionisation energies were on average 0.4 eV off in HSE06 and 0.8 in r²SCAN, and up to 1.1 and 1.7 too low (MgO), and seven faces' affinities 0.3 and 0.4 eV off on average, and up to 0.9 and 1.2; the surface energy is untested."}, "notes": ["The band edges are the crystal's own, and leave out the face's states in the gap.", "The cut leaves half of one plane on each side, and a face that ends in a whole plane can have very different values.", "The cut breaks 11.7 Ga–O (1.89 to 1.96 Å) and 5.9 Mg–O (2.07 Å) bonds per nm², for the two new faces together.", "The slab is bare and stoichiometric. A learned potential (PET-OMat) chose its cut and starting positions, from which r²SCAN relaxed it, with its middle held. A reconstruction may have been missed.", "The remaining notes are on the crystal's structure and ground state.", "The gap in r²SCAN is typically 20 to 30% too narrow, by our tests."], "caution": "Some of these results are doubtful; see the notes after them.", "structure": {"cell": {"a": 5.849, "c": 8.264}, "sites": [["Mg", "4a", 0, 0.2448, 0], ["Ga", "4b", 0.5, 0.2427, 0], ["Ga", "4c", 0.2533, 0.2533, 0.375], ["O", "8d", 0.0106, 0.2579, 0.751], ["O", "8d", 0.258, 0.4865, 0.9899]], "relaxed_in": "r²SCAN", "starting_structure": "a calculated one from the Open Quantum Materials Database", "slab": {"atoms": 140, "thickness_A": 20.7, "surface_cell": {"a": 8.26, "b": 8.27, "gamma": 90.0}}}, "values": {"surface_energy_J_per_m2": 1.57, "ionisation_energy_eV": 6.81, "electron_affinity_eV": 3.13, "ionisation_energy_hse06_eV": 7.53, "electron_affinity_hse06_eV": 2.78, "gap_at_face_eV": 3.02, "filled_surface_states_above_valence_top_eV": 0.66, "tensile_surface_stress_averaged_over_directions_N_per_m": -0.6, "outer_atoms_move_out_from_slab_middle_A": {"Ga": -0.86}}, "ground_state": {"method": "r²SCAN", "program": "dft", "energy_above_hull_meV_per_atom": 0, "magnetic_order": "none"}, "notes_on_the_results": {"notes": ["Relaxing forms new Ga–O bonds of 1.89 Å in place of severed ones.", "It moves Ga atoms by up to 1.2 Å, so the values are of a face that has rearranged, and may no longer end as it was cut.", "Another cut of this face gives 1.36 J/m²."]}, "run_times": {"this_property": ["The learned potential PET-OMat, first guess at the structure, which DFT may not use (28 atoms): 10 s on 4 vCPUs (AMD EPYC).", "The learned potential PET-OMat, screening and relaxations of candidate slabs, 4 runs: from 2.7 min (at most 128 atoms, 1 face) to 6.6 min (at most 128 atoms, 9 faces) on 16 vCPUs (AMD EPYC), summing to 16 min.", "r²SCAN relaxation in a fixed cell, 10 runs (cell with vacuum): from 22 s (56 atoms, 6 k-points, 4 steps) to 68 s (140 atoms, 4 k-points, 6 steps) on 16 vCPUs (AMD EPYC), summing to 7.9 min.", "r²SCAN single point, 16 runs: from 13 s (56 atoms, 6 k-points, cell with vacuum) to 95 s (168 atoms, 9 k-points, cell with vacuum) on 16 vCPUs (AMD EPYC), summing to 11 min.", "r²SCAN single point, 3 runs: from 17 s (28 atoms, 54 k-points) to 27 s (56 atoms, 3×3×3 k-mesh) on 4 vCPUs (AMD EPYC), summing to 67 s.", "r²SCAN single point with band energies, 5 runs (cell with vacuum): from 67 s (84 atoms, 12 k-points, bands at 22 k-points) to 3.9 min (168 atoms, 9 k-points, bands at 16 k-points) on 16 vCPUs (AMD EPYC), summing to 14 min.", "r²SCAN single point with band energies (28 atoms, 32 k-points, bands at 1 k-point): 15 s on 4 vCPUs (AMD EPYC).", "HSE06 single point, 6 runs: from 22 s (28 atoms, 32 k-points) to 3.8 min (112 atoms, 4 k-points, cell with vacuum) on 16 vCPUs (AMD EPYC), summing to 12 min.", "Together these used 16 vCPU-hours.", "These runs were for 5 cuts of its faces together."]}}